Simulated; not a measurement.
{"formula": "BiCuNiS3", "space_group": "P2_12_12_1", "property": "relaxed structure and formation energy", "method": {"name": "r²SCAN", "program": "dft", "known_error": "On compounds other than oxides and halides in our tests, it missed measured formation enthalpies by 0.06 eV per atom and volumes by 1.6% on average. Its competing phases and elements may have used any of our builds. Put on one zero, their energies agreed within 0.13 meV per atom in nine of ten, but about one magnetic run in fifty ended in another state."}, "notes": ["A learned potential took the relaxation's first steps, and DFT finished it. No distortion of lower symmetry was looked for, except any that an order of spins or orbitals brings, so the crystal may be unstable against one.", "The values with spin–orbit coupling rest on a further run, with no atom moved. All the others leave it out. In our tests on four compounds of Pb, formation energies lay 0.12 eV per atom below measured enthalpies on average without the coupling, and 0.03 below with it.", "The hull is built from a list of measured and predicted phases of these elements, in the same method. Most of those were relaxed by a learned potential and then loosely by DFT, which in a few left the potential's cell as it was.", "In our tests the cohesive energies of 22 transition metals missed by 0.4 eV per atom on average, and a compound carries its elements' errors in proportion.", "Without spin–orbit coupling, which lowers free atoms of Tl, Pb, Bi and Po, the cohesive energy is too high.", "A label such as S1 counts that element's sites, in the structure's order.", "Our list of phases has no other structure of this formula, so none was compared.", "r²SCAN puts Cu's and Ag's filled d levels too high, so such a compound's gap is typically 0.6 to 1.1 eV too narrow, and can close."], "caution": "Some of these results are doubtful; see the notes after them.", "structure": {"cell": {"a": 4.906, "b": 7.554, "c": 12.365}, "sites": [["Bi", "4a", 0.0765, 0.1217, 0.1333], ["Cu", "4a", 0.0185, 0.1205, 0.4371], ["Ni", "4a", 0.0046, 0.6302, 0.7494], ["S", "4a", 0.2147, 0.3791, 0.7035], ["S", "4a", 0.222, 0.6348, 0.9069], ["S", "4a", 0.2236, 0.1242, 0.9067]], "relaxed_in": "r²SCAN", "before_relaxation": {"source": "a calculated one from the Open Quantum Materials Database", "space_group": "P2_12_12_1", "cell": {"a": 4.903, "b": 7.582, "c": 12.415}, "sites": [["Bi", "4a", 0.0852, 0.1176, 0.1337], ["Cu", "4a", 0.0198, 0.1159, 0.4383], ["Ni", "4a", 0.004, 0.6342, 0.7493], ["S", "4a", 0.2163, 0.3833, 0.704], ["S", "4a", 0.222, 0.6382, 0.9064], ["S", "4a", 0.2243, 0.1294, 0.9066]]}}, "values": {"formation_energy_eV_per_atom": -0.407, "energy_above_hull_meV_per_atom": 0, "cohesive_energy_eV_per_atom": 3.69, "band_gap_eV": 0.45, "gap_is_direct": false, "least_direct_gap_eV": 0.54, "density_g_per_cm3": 6.19, "volume_Å3_per_atom": 19.1, "magnetic_order": "none", "formation_energy_with_spin_orbit_eV_per_atom": -0.37, "band_gap_with_spin_orbit_eV": 0.4, "least_direct_gap_with_spin_orbit_eV": 0.46, "dimensions_of_bonding": 3, "is_polar": false, "nearest_neighbours_Å": {"Ni–S": 2.22, "Cu–S": 2.26, "Bi–S": 2.63}, "neighbours": {"Bi": "4 S at 2.63 to 2.89 Å and 2 Ni at 3.13 and 3.18 Å [BiS₄, all to one side, with angles of 73, 89, 94 and 153°]", "Cu": "4 S at 2.26 to 2.29 Å [CuS₄ tetrahedron, angles 104 to 118°]", "Ni": "4 S (1 at 2.22, 2 at 2.23 and 1 at 2.24 Å) and 2 Bi at 3.13 and 3.18 Å [NiS₄ square]", "S1": "2 Ni at 2.23 and 2.24 Å, 1 Cu at 2.29 Å and 1 Bi at 2.69 Å", "S2": "1 Ni at 2.22 Å, 2 Cu at 2.26 and 2.28 Å and 1 Bi at 2.65 Å", "S3": "1 Ni at 2.23 Å, 1 Cu at 2.27 Å (Ni–S–Cu 116°) and 2 Bi at 2.63 and 2.89 Å"}, "shortest_distances_of_other_pairs_Å": {"Cu–Cu": 3.5, "Bi–Cu": 3.63, "Ni–Ni": 3.78, "Cu–Ni": 3.8}, "lowest_mixture_of_other_formulas": [{"formula": "BiCuS2", "space_group": "Pnma", "share_of_atoms": 0.667, "formation_energy_eV_per_atom": -0.361, "structure_is_from": "the Materials Project"}, {"formula": "NiS", "space_group": "P6_3/mmc", "share_of_atoms": 0.333, "formation_energy_eV_per_atom": -0.486}], "energy_above_that_mixture_meV_per_atom": -5}, "measured": ["Measured: density 6.07 g/cm³ (mückeite)."], "notes_on_the_results": {"notes": ["With a gap as narrow as this crystal's, r²SCAN can put the wrong valley lowest, as it does in Ge.", "Through its 4 S, Bi shares edges with 2 Ni, and corners with 2 Bi (Bi–S–Bi 111°), 5 Cu and 1 Ni. Through its 4 S, Cu shares corners with 5 Bi, 2 Cu (Cu–S–Cu 101°) and 5 Ni. Through its 4 S, Ni shares edges with 2 Bi, and corners with 1 Bi, 5 Cu and 2 Ni (Ni–S–Ni 115°).", "The formation energy is relative to rhombohedral Bi, fcc Cu, ferromagnetic fcc Ni and orthorhombic S₈.", "The relaxed crystal is itself among the listed phases, one from OQMD.", "No lower state came from starting with parallel spins.", "The band gap is indirect, from Γ to a point near k = (0.37, 0, 0). The least direct gap lies at a point near k = (0.32, 0, 0). Here k is in the reciprocal axes of the conventional cell.", "Spin–orbit coupling changes the gap by at most a third, and on average narrows the direct gaps by under a third of the least one, so the bands are taken not to be inverted by it. Its band edges weren't searched for again with spin–orbit coupling, so its gap with that may be too wide."]}, "run_times": {"relaxation_and_ground_state": ["The learned potential PET-OMat, first guess at the structure, which DFT may not use (24 atoms): 9 s on 4 vCPUs (AMD EPYC).", "r²SCAN single point, 4 runs (24 atoms): from 18 s (30 k-points, light settings) to 40 s (24 k-points, spin-polarised) on 4 vCPUs (AMD EPYC), summing to 2.0 min.", "r²SCAN single point, 2 runs (24 atoms, 96 k-points): 18 to 19 s each on 16 vCPUs (AMD EPYC).", "r²SCAN relaxation (24 atoms, 40 k-points, 6 steps): 22 s on 16 vCPUs (AMD EPYC).", "r²SCAN single point with band energies, 3 runs (24 atoms, 60 k-points): from 18 s (bands at 7 k-points) to 37 s (bands at 85 k-points) on 16 vCPUs (AMD EPYC), summing to 79 s.", "r²SCAN+SOC single point with band energies (24 atoms, 30 k-points, bands at 15 k-points): 43 s on 16 vCPUs (AMD EPYC).", "Together these used 57 vCPU-minutes."]}}